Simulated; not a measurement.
{"material": "amorphous SiO₂/largely crystalline HfO₂ with an oxide layer of 75% Tb and 25% Pr", "family": "dipole layers between amorphous silica and largely crystalline hafnia", "design": {"dopant": "Pr", "codopant": "Tb", "share": 75}, "added_cations_1e14_per_cm2": {"Pr": 1.81, "Tb": 5.44}, "method": "Learned potentials made this structure. NEP89 quenched the two films, and PET-MAD relaxed them, and then, with every mass set to 25 u, melted the middle of the stack at 5000 K, held it at 3200 K for 4.5 ps, cooled it to 1400 K in 9 ps and then to 100 K, and relaxed it. r²SCAN in our DFT code at 500 eV (PAW, Γ point, dipole correction) then relaxed it for up to 12 steps, towards 0.12 eV/Å. Atoms tagged 0 stayed where the potentials put them, and those tagged 2 moved as one body. The undoped stacks' and crystalline oxides' values were calculated beforehand in our DFT code, with the same PAW files. A threshold shift is the vacuum step of a blank, which is the same stack with a layer of HfO₂, less this stack's. The learned potential is poor for open 4f shells, so it melted La in place of Pr, and only the DFT relaxation tells the two apart. There Pr is trivalent, with its 4f electrons held in the core, so their levels are left out of the gap. The learned potential is poor for open 4f shells, so it melted Y in place of Tb, and only the DFT relaxation tells the two apart. There Tb is trivalent, with its 4f electrons held in the core, so their levels are left out of the gap.", "check_against_measurements": "This method missed its check: for six elements, differences between mean shifts were 0.32 V off, where 0.25 was allowed and predicting no change gives 0.44. That supports a large change's direction, and not its size. The other quantities are unchecked. No measured shift was compared for Pr. No measured shift was compared for Tb.", "limits": "There is no silicon channel, gate metal or fixed charge, and the layer was put at the interface by hand. The potentials have no explicit long-range electrostatics. PET-MAD's energies favour large dipoles more than r²SCAN's do, so it probably exaggerates differences between layers. The slab's free faces can set its gap. The melt's height is fixed by an assumed volume for each oxide, which the added thickness mostly repeats.", "note": "This is one small glass. Its step scatters from glass to glass by 0.6 to 1.2 V, depending on the layer, so only the mean of many is a prediction. A state's shares are as our DFT code divides it among the atoms, and another division would give other shares.", "caution": "Some of these results are doubtful; see the notes after them.", "zero_of_the_shifts": "The blank only adds HfO₂ to HfO₂, which should shift nothing, yet its vacuum step lies 0.26 ± 0.05 V from that of the stack with no layer, for an unknown cause. So the zero of these shifts is unsure by about that much, and those from the blank were mostly more negative than the measured ones.", "threshold_shift_of_all_cells_V": {"mean": -0.464, "standard_error": 0.074, "cells": 128, "mean_from_the_stack_with_no_layer": -0.199}, "r2SCAN": {"vacuum_step_hafnia_less_silica_eV": -1.495, "slab_gap_eV": 4.268, "highest_filled_state_shares": {"O": 0.96, "Si": 0.03, "Hf": 0.0, "Tb": 0.01, "Pr": 0.0}, "lowest_empty_state_shares": {"O": 0.39, "Si": 0.0, "Hf": 0.6, "Tb": 0.0, "Pr": 0.0}, "threshold_shift_V": -0.186, "largest_force_left_eV_per_angstrom": 0.118, "dopants": {"Pr": {"effective_coordination_number": 5.47, "oxygen_bond_angstrom": 2.42, "share_of_its_oxygens_on_Si": 0.58, "share_of_its_oxygens_on_Hf": 0.25}, "Tb": {"effective_coordination_number": 5.36, "oxygen_bond_angstrom": 2.276, "share_of_its_oxygens_on_Si": 0.54, "share_of_its_oxygens_on_Hf": 0.42}}, "Si_O_Si_bridges": 41, "oxygens_on_one_Si": 14, "O_O_bonds": 0}, "structure_from_the_learned_potentials": {"cell_angstrom": [10.5, 10.5, 30.0], "elements": "O O Si O O Si O Si Si O O O Si O O O O O O O O O O Si O O O O O Si Si O Si Si O O O O Si O O O O Si Si O Si Si Si O O Si Si O Si O O O Si O O O Si O Si O O Si O O O Si O O Hf O O O Hf O Hf O O O O O O Hf O O Hf O O O O O Hf O Hf O Hf O Hf O Hf Hf O Hf Hf Hf O Hf O O Hf O O Hf O Hf O Hf O O O O O O O O Hf Hf O Hf O O O O Hf O Hf O O O Tb Pr O Tb O O O O O Tb O Pr Tb O O O O O Tb Tb", "tags": "10111001000001111011110001100110010111100010001010000010110100100001101012122121121112211211112112221122221222212121212211221221111211122221121211111111111111111111", "positions_angstrom": [[9.186, 0.154, 13.545], [4.267, 9.809, 9.097], [3.051, 0.929, 12.288], [0.548, 4.454, 11.891], [2.154, 2.119, 12.961], [1.011, 0.326, 7.05], [6.202, 9.382, 7.176], [7.926, 0.181, 12.522], [4.406, 6.244, 7.518], [1.91, 1.123, 5.948], [3.037, 5.492, 7.909], [6.726, 3.792, 5.489], [10.164, 8.204, 6.937], [1.129, 6.405, 10.241], [2.656, 9.896, 12.836], [1.169, 10.364, 18.685], [9.4, 3.439, 13.793], [7.624, 4.59, 7.907], [2.252, 8.803, 10.584], [2.139, 9.42, 16.347], [3.562, 2.367, 15.248], [2.752, 0.851, 10.667], [8.337, 10.475, 8.167], [10.288, 6.881, 9.478], [7.386, 8.302, 9.215], [1.766, 3.906, 9.6], [9.165, 7.12, 10.601], [5.408, 3.419, 7.77], [9.9, 5.67, 8.472], [1.914, 8.568, 12.199], [3.759, 9.406, 16.411], [10.489, 1.35, 7.755], [3.357, 1.663, 6.475], [1.607, 4.958, 10.797], [8.288, 2.269, 6.835], [4.568, 1.136, 12.703], [4.814, 5.892, 13.352], [1.077, 2.61, 15.318], [7.814, 8.008, 10.732], [9.252, 4.658, 5.985], [2.946, 2.609, 7.756], [0.332, 9.541, 6.324], [7.221, 2.033, 15.751], [2.288, 4.052, 8.084], [7.985, 3.82, 6.516], [8.599, 2.178, 9.471], [7.825, 2.837, 10.726], [4.647, 9.438, 7.556], [2.746, 10.07, 9.665], [0.233, 6.815, 6.302], [1.908, 10.267, 8.274], [6.268, 4.406, 8.76], [8.918, 1.454, 8.073], [4.84, 5.424, 6.152], [2.342, 2.984, 14.354], [10.433, 8.205, 8.551], [3.048, 5.106, 11.501], [6.479, 3.613, 10.16], [7.622, 9.087, 7.83], [8.469, 4.109, 11.518], [4.16, 0.255, 6.702], [5.475, 5.844, 8.727], [9.639, 4.504, 12.658], [4.175, 7.852, 7.308], [10.364, 5.351, 6.94], [8.543, 8.26, 6.777], [1.026, 4.237, 7.083], [3.274, 5.677, 13.002], [2.798, 7.294, 12.867], [4.233, 2.712, 5.558], [8.188, 9.425, 11.491], [5.255, 3.833, 6.174], [2.979, 4.247, 20.584], [6.869, 0.868, 24.451], [7.196, 2.572, 20.352], [6.872, 4.367, 24.461], [1.618, 0.866, 24.452], [4.462, 8.078, 17.022], [2.913, 9.608, 24.083], [4.104, 0.323, 17.23], [7.288, 6.252, 20.462], [9.639, 2.615, 22.692], [9.03, 9.529, 18.846], [0.486, 0.925, 20.84], [8.342, 0.894, 20.48], [9.31, 7.867, 24.504], [6.917, 6.114, 22.499], [4.49, 4.15, 19.135], [5.774, 4.351, 20.709], [6.914, 9.617, 22.494], [1.813, 5.971, 20.304], [7.044, 4.808, 15.387], [8.493, 2.594, 18.548], [6.08, 9.679, 18.975], [6.918, 2.624, 22.497], [3.29, 2.489, 18.688], [9.819, 4.299, 18.954], [1.666, 6.112, 22.499], [2.916, 2.611, 24.085], [6.87, 7.869, 24.453], [7.538, 9.503, 20.34], [5.897, 2.455, 18.762], [8.165, 9.614, 24.078], [4.386, 9.61, 22.692], [0.252, 0.865, 22.978], [8.166, 2.613, 24.082], [8.56, 4.981, 17.513], [8.166, 6.114, 24.084], [2.914, 6.109, 24.087], [0.251, 7.864, 22.978], [4.059, 7.861, 24.51], [4.619, 0.703, 19.252], [4.064, 4.36, 24.511], [10.168, 0.81, 16.882], [5.5, 7.862, 22.982], [1.144, 7.898, 20.613], [4.388, 6.112, 22.699], [9.795, 0.895, 18.902], [1.618, 7.861, 24.454], [0.255, 4.365, 22.982], [9.308, 7.79, 16.009], [1.905, 9.804, 20.453], [9.31, 0.862, 24.503], [9.637, 9.616, 22.686], [6.684, 6.876, 18.627], [4.058, 0.856, 24.505], [1.668, 2.621, 22.498], [3.594, 9.285, 19.528], [0.59, 5.912, 18.687], [3.122, 0.965, 20.682], [7.087, 3.574, 17.034], [5.505, 4.364, 22.986], [4.518, 9.659, 15.001], [1.889, 2.579, 20.374], [0.624, 2.682, 18.726], [4.391, 2.614, 22.698], [1.664, 9.612, 22.496], [9.314, 4.363, 24.505], [5.5, 0.862, 22.98], [5.775, 7.747, 20.885], [4.888, 7.827, 18.969], [1.621, 4.364, 24.46], [8.328, 4.463, 20.33], [9.638, 6.114, 22.695], [9.204, 8.125, 13.849], [5.204, 8.447, 13.152], [5.804, 1.01, 20.887], [6.95, 5.482, 13.336], [5.488, 4.686, 17.524], [8.479, 7.742, 20.707], [0.428, 8.386, 12.647], [9.168, 5.964, 13.195], [7.621, 1.611, 11.774], [5.359, 1.17, 14.736], [6.737, 7.252, 11.637], [0.254, 8.338, 17.634], [9.436, 1.74, 15.043], [2.556, 4.602, 14.018], [0.475, 4.35, 20.807], [3.616, 6.236, 19.261], [6.678, 10.279, 13.45], [7.026, 7.428, 14.376], [1.955, 1.35, 16.963], [7.385, 6.682, 16.474]]}, "structure_after_r2SCAN": {"cell_angstrom": [10.5, 10.5, 30.0], "elements": "O O Si O O Si O Si Si O O O Si O O O O O O O O O O Si O O O O O Si Si O Si Si O O O O Si O O O O Si Si O Si Si Si O O Si Si O Si O O O Si O O O Si O Si O O Si O O O Si O O Hf O O O Hf O Hf O O O O O O Hf O O Hf O O O O O Hf O Hf O Hf O Hf O Hf Hf O Hf Hf Hf O Hf O O Hf O O Hf O Hf O Hf O O O O O O O O Hf Hf O Hf O O O O Hf O Hf O O O Tb Pr O Tb O O O O O Tb O Pr Tb O O O O O Tb Tb", "tags": "10111001000001111011110001100110010111100010001010000010110100100001101012122121121112211211112112221122221222212121212211221221111211122221121211111111111111111111", "positions_angstrom": [[9.202, 0.198, 13.533], [4.267, 9.809, 9.097], [3.195, 1.084, 12.21], [0.662, 4.496, 11.91], [2.21, 2.199, 12.903], [1.011, 0.326, 7.05], [6.202, 9.382, 7.176], [7.981, 0.249, 12.462], [4.406, 6.244, 7.518], [1.91, 1.123, 5.948], [3.037, 5.492, 7.909], [6.726, 3.792, 5.489], [10.164, 8.204, 6.937], [1.149, 6.433, 10.217], [2.927, 10.014, 12.768], [1.451, 10.653, 18.64], [9.402, 3.532, 13.737], [7.624, 4.59, 7.907], [2.26, 8.886, 10.583], [2.361, 9.593, 16.374], [3.656, 2.518, 15.158], [2.82, 0.942, 10.61], [8.337, 10.475, 8.167], [10.288, 6.881, 9.478], [7.386, 8.302, 9.215], [1.803, 3.92, 9.612], [9.197, 7.172, 10.616], [5.408, 3.419, 7.77], [9.9, 5.67, 8.472], [2.068, 8.712, 12.211], [3.976, 9.654, 16.399], [10.489, 1.35, 7.755], [3.357, 1.663, 6.475], [1.678, 5.01, 10.778], [8.288, 2.269, 6.835], [4.683, 1.478, 12.591], [4.912, 5.957, 13.33], [1.169, 2.8, 15.246], [7.868, 8.097, 10.728], [9.252, 4.658, 5.985], [2.946, 2.609, 7.756], [0.332, 9.541, 6.324], [7.406, 2.154, 15.747], [2.288, 4.052, 8.084], [7.985, 3.82, 6.516], [8.599, 2.178, 9.471], [7.885, 2.911, 10.715], [4.647, 9.438, 7.556], [2.762, 10.129, 9.653], [0.233, 6.815, 6.302], [1.908, 10.267, 8.274], [6.268, 4.406, 8.76], [8.918, 1.454, 8.073], [4.84, 5.424, 6.152], [2.424, 3.113, 14.262], [10.433, 8.205, 8.551], [3.139, 5.223, 11.433], [6.513, 3.658, 10.175], [7.622, 9.087, 7.83], [8.59, 4.199, 11.422], [4.16, 0.255, 6.702], [5.475, 5.844, 8.727], [9.725, 4.585, 12.611], [4.175, 7.852, 7.308], [10.364, 5.351, 6.94], [8.543, 8.26, 6.777], [1.026, 4.237, 7.083], [3.38, 5.781, 12.934], [2.945, 7.41, 12.829], [4.233, 2.712, 5.558], [8.302, 9.544, 11.389], [5.255, 3.833, 6.174], [3.311, 4.593, 20.523], [7.229, 1.219, 24.383], [7.525, 2.893, 20.294], [7.232, 4.718, 24.393], [1.978, 1.217, 24.384], [4.768, 8.363, 16.986], [3.273, 9.959, 24.015], [4.329, 0.588, 17.18], [7.65, 6.586, 20.412], [9.999, 2.967, 22.624], [9.318, 9.835, 18.825], [0.822, 1.277, 20.775], [8.652, 1.204, 20.458], [9.671, 8.219, 24.436], [7.277, 6.465, 22.432], [4.82, 4.507, 19.09], [6.117, 4.684, 20.652], [7.274, 9.969, 22.426], [2.123, 6.313, 20.224], [7.222, 4.896, 15.325], [8.802, 2.864, 18.515], [6.39, 10.034, 18.909], [7.278, 2.975, 22.43], [3.616, 2.841, 18.619], [10.146, 4.61, 18.832], [2.026, 6.463, 22.432], [3.276, 2.963, 24.017], [7.23, 8.22, 24.385], [7.84, 9.81, 20.29], [6.209, 2.788, 18.694], [8.525, 9.965, 24.01], [4.746, 9.961, 22.624], [0.612, 1.217, 22.91], [8.526, 2.965, 24.014], [8.876, 5.161, 17.363], [8.526, 6.466, 24.017], [3.275, 6.461, 24.019], [0.611, 8.216, 22.911], [4.419, 8.213, 24.442], [4.925, 1.04, 19.18], [4.424, 4.711, 24.444], [10.408, 1.008, 16.861], [5.86, 8.213, 22.914], [1.46, 8.228, 20.562], [4.748, 6.463, 22.631], [10.091, 1.184, 18.883], [1.978, 8.213, 24.387], [0.615, 4.716, 22.914], [9.46, 8.007, 15.971], [2.231, 10.129, 20.381], [9.67, 1.213, 24.435], [9.997, 9.967, 22.618], [7.046, 7.252, 18.603], [4.418, 1.208, 24.437], [2.028, 2.973, 22.43], [3.927, 9.604, 19.497], [0.87, 6.275, 18.605], [3.439, 1.303, 20.598], [7.365, 3.743, 16.99], [5.865, 4.715, 22.918], [4.643, 9.9, 14.95], [2.218, 2.926, 20.29], [0.943, 2.989, 18.623], [4.751, 2.966, 22.63], [2.024, 9.964, 22.428], [9.674, 4.714, 24.438], [5.86, 1.213, 22.912], [6.137, 8.118, 20.826], [5.23, 8.17, 18.927], [1.981, 4.716, 24.392], [8.669, 4.804, 20.217], [9.998, 6.466, 22.628], [9.296, 8.245, 13.824], [5.281, 8.444, 13.254], [6.116, 1.37, 20.816], [7.071, 5.547, 13.293], [5.907, 5.08, 17.536], [8.828, 8.069, 20.689], [0.61, 8.572, 12.748], [9.289, 6.06, 13.132], [7.709, 1.727, 11.809], [5.51, 1.368, 14.62], [6.797, 7.394, 11.674], [0.459, 8.634, 17.567], [9.571, 1.817, 14.992], [2.631, 4.73, 13.941], [0.812, 4.685, 20.708], [3.943, 6.582, 19.22], [6.682, 10.333, 13.302], [7.126, 7.499, 14.368], [2.176, 1.63, 16.914], [7.557, 6.803, 16.455]]}, "notes_on_the_results": {"known_limit": "Where our DFT code holds a lanthanide's 4f shell in the core, it uses pslibrary's PAW files with an added f projector. That projector was set by agreement with VASP, so a repeat in VASP isn't wholly independent. "}, "run_times": ["melt and quench of 2 cells with the learned potential PET-MAD, 64 runs (164 atoms): 2,642 to 5,636 s each on 4 vCPUs (AMD EPYC, Intel Xeon).", "r²SCAN relaxation in our DFT code, 128 runs (164 atoms): 145 to 1,518 s each on 16 vCPUs (AMD EPYC, Intel Xeon).", "HSE06 single point in our DFT code, 4 runs (164 atoms): 459 to 726 s each on 16 vCPUs (AMD EPYC)."]}